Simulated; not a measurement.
{"formula": "HfRh4Zn3", "space_group": "P4/mmm", "property": "surface energy and work function", "of": {"face": "(0 0 1)", "terminations": ["2 Zn, with 2 Rh at 1.47 Å beneath it as cut", "2 Rh, with HfZn at 1.59 Å beneath it as cut"]}, "method": {"name": "r²SCAN on a slab", "program": "dft", "known_error": "In our r²SCAN tests, work functions were 0.2 eV too low on average and up to 0.7 (37 faces of 16 crystals), and five elements' mean surface energies within 21% of measurement; compounds' are untested."}, "notes": ["The surface stress is rough: in our test on one face of a metal, it went from 0.8 to 1.9 N/m with the mesh and the thickness.", "The cut breaks 43.2 Rh–Zn (2.60 Å), 10.8 Rh–Rh (2.93 Å), 5.4 Hf–Zn (3.06 Å) and 5.4 Zn–Zn (3.06 Å) bonds per nm², for the two new faces together.", "The slab's two sides differ, so its energy and stress are their means, and any pair of numbers is in the order of the terminations.", "The slab is bare and stoichiometric. A learned potential (PET-OMat) chose its cut and starting positions, from which r²SCAN relaxed it, with its middle held. A reconstruction may have been missed, and no other thickness was tried.", "The values leave out spin–orbit coupling."], "structure": {"cell": {"a": 4.305, "c": 6.113}, "sites": [["Hf", "1a", 0, 0, 0], ["Rh", "4i", 0, 0.5, 0.2602], ["Zn", "1b", 0, 0, 0.5], ["Zn", "1c", 0.5, 0.5, 0], ["Zn", "1d", 0.5, 0.5, 0.5]], "relaxed_in": "r²SCAN", "starting_structure": "a calculated one from the Open Quantum Materials Database", "slab": {"atoms": 24, "thickness_A": 18.3, "surface_cell": {"a": 4.31, "b": 4.31, "gamma": 90.0}}}, "values": {"mean_surface_energy_J_per_m2": 2.03, "work_function_eV": [3.66, 4.18], "mean_tensile_surface_stress_averaged_over_directions_N_per_m": 1.1, "outer_atoms_move_out_from_slab_middle_A": [{"Zn": -0.08}, {"Rh": -0.15}]}, "ground_state": {"method": "r²SCAN", "program": "dft", "energy_above_hull_meV_per_atom": 0, "magnetic_order": "none"}, "run_times": {"this_property": ["The learned potential PET-OMat, first guess at the structure, which DFT may not use (8 atoms): 10 s on 4 vCPUs (Intel Xeon).", "The learned potential PET-OMat, screening and relaxations of candidate slabs, 4 runs (at most 112 atoms): from 33 s (1 face) to 3.6 min (13 faces) on 16 vCPUs (AMD EPYC), summing to 5.5 min.", "r²SCAN relaxation in a fixed cell, 6 runs (cell with vacuum): from 31 s (24 atoms, 81 k-points, 4 steps) to 5.1 min (48 atoms, 25 k-points, 5 steps) on 16 vCPUs (Intel Xeon), summing to 11 min.", "r²SCAN single point, 7 runs: from 36 s (16 atoms, 1,064 k-points) to 4.9 min (48 atoms, 56 k-points, cell with vacuum) on 16 vCPUs (Intel Xeon), summing to 13 min.", "r²SCAN single point, 3 runs (8 atoms): from 24 s (1,859 k-points) to 71 s (1,976 k-points) on 4 vCPUs (Intel Xeon), summing to 2.3 min.", "Together these used 8.0 vCPU-hours.", "These runs were for 6 cuts of its faces together."]}}